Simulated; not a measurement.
{"formula": "La3Pd7Sb4", "space_group": "C2/m", "property": "electric field gradients and quadrupole couplings", "method": {"name": "r²SCAN", "program": "our DFT code", "known_error": "In our tests on 74 crystals, 83 quadrupole couplings of various elements lay typically 10% from the measured ones, and within 25% four times in five, though small ones can be far off."}, "notes": ["The gradients are for atoms at rest. Vzz is the tensor's principal value of largest size. A coupling is the size of eQVzz/h, for the isotope's tabulated quadrupole moment Q (Stone, IAEA, INDC(NDS)-0833, 2021). A site's number counts its element's sites in the structure's order.", "Spin–orbit coupling is left out, which can move the gradients at and beside Sb. In our tests it moved some heavy elements' by next to nothing, and Bi's in Bi₂Se₃ by over half."], "caution": "Some of these results are doubtful; see the notes after them.", "values": {"sites": {"La1": {"Vzz_1e21_V_per_m2": -9.21, "asymmetry": 0.69, "isotope": "139La", "quadrupole_coupling_size_MHz": 45.9, "highest_NQR_line_MHz": 9.33}, "La2": {"Vzz_1e21_V_per_m2": -5.76, "asymmetry": 0.38, "isotope": "139La", "quadrupole_coupling_size_MHz": 28.7, "highest_NQR_line_MHz": 6.06}, "Pd1": {"Vzz_1e21_V_per_m2": -9.02, "asymmetry": 0.06, "isotope": "105Pd", "quadrupole_coupling_size_MHz": 144, "highest_NQR_line_MHz": 43.2}, "Pd2": {"Vzz_1e21_V_per_m2": -3.54, "asymmetry": 0.68, "isotope": "105Pd", "quadrupole_coupling_size_MHz": 56.4, "highest_NQR_line_MHz": 15.7}, "Pd3": {"Vzz_1e21_V_per_m2": 3.32, "asymmetry": 0.32, "isotope": "105Pd", "quadrupole_coupling_size_MHz": 53.0, "highest_NQR_line_MHz": 15.6}, "Pd4": {"Vzz_1e21_V_per_m2": 4.81, "asymmetry": 0.12, "isotope": "105Pd", "quadrupole_coupling_size_MHz": 76.8, "highest_NQR_line_MHz": 23.0}, "Sb1": {"Vzz_1e21_V_per_m2": -17.2, "asymmetry": 0.53, "Vzz_axis": "at 48° to its shortest bond (to Pd)", "isotope": "121Sb", "quadrupole_coupling_size_MHz": 226, "highest_NQR_line_MHz": 64.7}, "Sb2": {"Vzz_1e21_V_per_m2": 8.3, "asymmetry": 0.51, "Vzz_axis": "at 25° to its shortest bond (to Pd)", "isotope": "121Sb", "quadrupole_coupling_size_MHz": 109, "highest_NQR_line_MHz": 31.3}}}, "structure": {"cell": {"a": 16.517, "b": 4.494, "c": 10.076, "beta": 126.52}, "sites": [["La", "2a", 0, 0, 0], ["La", "4i", 0.3259, 0, 0.315], ["Pd", "2c", 0, 0, 0.5], ["Pd", "4i", 0.1323, 0, 0.8642], ["Pd", "4i", 0.3124, 0, 0.6725], ["Pd", "4i", 0.4995, 0, 0.2847], ["Sb", "4i", 0.1165, 0, 0.393], ["Sb", "4i", 0.3315, 0, 0.958]], "relaxed_in": "r²SCAN", "starting_structure": "a calculated one from the Alexandria database"}, "ground_state": {"method": "r²SCAN", "program": "our DFT code", "energy_above_hull_meV_per_atom": 13, "magnetic_order": "none"}, "notes_on_the_results": {"notes": ["By Löwdin's projections, Sb1's p orbital along the axis of Vzz holds 1.27 electrons, and the two across it 1.16 each on average; Sb2's p orbital along the axis of Vzz holds 1.18 electrons, and the two across it 1.24 each on average. These counts move charge from anions to cations, so they compare only between sites with like neighbours, and to about 0.03 electron. In our tests an imbalance of under 0.2 electron followed the gradient poorly.", "The gradient at Pd1, Pd2, Pd3 and Pd4 is what is left of large parts that cancel. In our repeats of gradients over 0.3 × 10²¹ V/m² that passed our other checks, our DFT code's and VASP's sizes differed by over a quarter at 3 of 36 sites of Pd and 12 of 55 of Pt.", "At La1, La2, Pd1, Pd2, Pd3 and Pd4, a coarser mesh of k-points may change the gradient by up to a quarter, or by 0.04 × 10²¹ V/m² where it is small."]}, "run_times": {"this_property": ["Our DFT code, r²SCAN single point with electric field gradients, 2 runs (14 atoms): 41 s (288 k-points) and 61 s (675 k-points) on 16 vCPUs (Intel Xeon).", "Our DFT code, r²SCAN single point (14 atoms, 288 k-points): 47 s on 16 vCPUs (Intel Xeon).", "Together these used 40 vCPU-minutes."]}}